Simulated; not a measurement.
{"material": "monolayer arsenene on Td-WTe₂", "family": "contacts to monolayer semiconductors", "design": {"channel": "arsenene", "contact": "Td-WTe2", "face": null}, "system": "monolayer arsenene on Td-WTe₂", "channel": "arsenene", "contact": "Td-WTe₂", "contact_structure": "Td, of 1T′ sheets", "contact_face": "(001)", "method": "One unstrained sheet on a slab of the contact, relaxed in r²SCAN+rVV10 by our DFT code, with 0.1 eV of Gaussian smearing, from a structure that the learned potential PET-MAD had chosen and relaxed. The free sheet's HSE06 band edges, with spin–orbit shifts from r²SCAN in VASP, are placed by the electrostatic potential at the sheet's innermost atoms. The values are the cells' weighted mean.", "check_against_measurements": {"summary": "Against published spectra of 18 monolayers on clean conductors (such as those of Bruix et al.), hole barriers were 0.20 eV off (root mean square, and 0.64 at worst), and the change from one channel to another 0.13 eV off, while three monolayer transistors' electron barriers (Xing et al. and Liu et al.) were 0.16 to 0.63 eV under the calculated ones. The change from one contact to another is much less sure: in those spectra it was 0.23 eV off, no better than predicting no change (0.20), and in devices, mostly of thicker flakes that were calculated as one sheet, it was 0.34 eV off against 0.42, a gain that rests on one laboratory's series, with only 5 of 14 large calculated changes measured at half their size or more. One more measured contact gave no result, as its relaxation didn't settle. A later comparison, with one spectrum each of MoSSe, WSSe, PtTe₂, phosphorene, arsenene and PbI₂ (such as that of Sakano et al.), was worse: their hole barriers were 0.38 eV off (0.73 for phosphorene), and a change of channel 0.41 eV, against 0.73 for predicting none. Beyond those, only the dichalcogenides of Mo and W, PtSe₂, InSe and GaSe were compared. The other properties, the metallic compounds and most of the other contacts weren't.", "properties": {"electron barrier": {"bar": "missed, with an error of 0.23 eV in a change of contact in spectra, against 0.20 for predicting no change, though it met the bar in devices and, over all the spectra, for a change of channel", "least_change_taken_as_resolved": "0.45 eV"}, "hole barrier": {"bar": "missed, with an error of 0.23 eV in a change of contact in spectra, against 0.20 for predicting no change, though it met the bar in devices and, over all the spectra, for a change of channel", "least_change_taken_as_resolved": "0.45 eV"}}, "failed": {"a barrier's change between two contacts, against spectra": "an error in a change of 0.23 eV, against a bar of 0.40 and 0.20 for predicting no change, though it beat that against devices"}}, "limits": "This is an ideal, clean and static contact to an undoped sheet, unlike a metal that is evaporated straight onto one. The free sheet's edges are moved rigidly, which leaves out the contact's screening of the gap and the mixing of their states. Barriers read from transistors can be far lower. Only pure Fe, Co and Ni have spin, and no charge density wave is looked for. The sheet can shift one thin slab's work function by up to about 0.3 eV.", "definitions": "The electron barrier is the sheet's conduction edge less the Fermi level, and the hole barrier the Fermi level less its valence edge. The spacing is between the two facing planes of atoms. The work of separation parts the two without letting either relax.", "free_sheet": {"structure": "buckled honeycomb", "lattice_A": [3.559, 3.559], "ionisation_energy_eV": 5.683, "electron_affinity_eV": 3.578}, "values": {"electron_barrier_eV": 1.175, "hole_barrier_eV": 0.929, "work_function_of_slab_underside_eV": 4.711, "vacuum_level_change_on_adding_sheet_eV": 0.06, "rigid_work_of_separation_J_per_m2": 0.265, "spacing_between_outer_planes_A": 3.24}, "cells": [{"contact_thickness": "2 layers", "contact_strains": [0.0174, -0.0179], "area_A2": 43.89, "weight": 1, "values": {"electron_barrier_eV": 1.175, "hole_barrier_eV": 0.929, "work_function_of_slab_underside_eV": 4.711, "vacuum_level_change_on_adding_sheet_eV": 0.06, "rigid_work_of_separation_J_per_m2": 0.265, "spacing_between_outer_planes_A": 3.24}, "largest_force_eV_per_A": 0.012, "structure_from_learned_potential": {"cell_A": [[7.119, 0.0, 0.0], [-3.559, 6.165, 0.0], [0.0, 0.0, 30.351]], "symbols": ["As", "As", "As", "As", "As", "As", "As", "As", "Te", "Te", "Te", "Te", "W", "W", "W", "W", "Te", "Te", "Te", "Te", "Te", "Te", "Te", "Te", "W", "W", "W", "W", "Te", "Te", "Te", "Te"], "positions_A": [[-0.052, 1.484, 21.969], [1.727, 2.506, 23.351], [-1.83, 4.563, 21.977], [-0.054, 5.6, 23.346], [3.507, 1.49, 21.964], [5.286, 2.506, 23.349], [1.725, 4.562, 21.979], [3.506, 5.594, 23.347], [-0.043, -0.656, 18.642], [3.551, -0.551, 18.53], [5.351, 2.483, 17.956], [1.71, 2.427, 18.038], [5.416, 0.014, 16.602], [1.653, -0.042, 16.645], [3.445, 3.925, 16.435], [0.072, 3.99, 16.392], [0.02, 1.513, 15.004], [3.506, 1.45, 15.093], [1.78, 4.59, 14.39], [-1.816, 4.496, 14.498], [5.339, 1.901, 11.173], [1.78, 1.901, 11.173], [3.559, 5.019, 10.562], [0.0, 5.019, 10.562], [0.0, 1.295, 9.194], [3.559, 1.295, 9.194], [-1.78, 3.485, 8.974], [1.78, 3.485, 8.974], [1.78, 5.927, 7.604], [-1.78, 5.927, 7.604], [0.0, 2.884, 7.0], [3.559, 2.884, 7.0]]}, "structure_after_dft": {"cell_A": [[7.119, 0.0, 0.0], [-3.559, 6.165, 0.0], [0.0, 0.0, 30.351]], "symbols": ["As", "As", "As", "As", "As", "As", "As", "As", "Te", "Te", "Te", "Te", "W", "W", "W", "W", "Te", "Te", "Te", "Te", "Te", "Te", "Te", "Te", "W", "W", "W", "W", "Te", "Te", "Te", "Te"], "positions_A": [[-0.028, 1.56, 21.753], [1.752, 2.567, 23.143], [-1.806, 4.621, 21.773], [-0.027, 5.668, 23.13], [3.532, 1.56, 21.753], [5.312, 2.567, 23.143], [1.753, 4.621, 21.773], [3.533, 5.668, 23.13], [-0.014, -0.556, 18.523], [3.545, -0.557, 18.523], [5.324, 2.489, 17.929], [1.766, 2.49, 17.929], [5.324, 0.03, 16.567], [1.766, 0.031, 16.567], [3.545, 4.003, 16.342], [-0.015, 4.002, 16.341], [-0.014, 1.542, 14.997], [3.545, 1.543, 14.997], [1.765, 4.598, 14.379], [-1.794, 4.598, 14.379], [5.339, 1.901, 11.364], [1.78, 1.901, 11.364], [3.559, 5.019, 10.741], [0.0, 5.019, 10.741], [0.0, 1.295, 9.4], [3.559, 1.295, 9.4], [-1.78, 3.485, 9.173], [1.78, 3.485, 9.173], [1.78, 5.927, 7.818], [-1.78, 5.927, 7.818], [0.0, 2.884, 7.212], [3.559, 2.884, 7.212]]}}], "run_times": ["starting structure from the learned potential PET-MAD (32 atoms): 25 s on 16 vCPUs (AMD EPYC).", "r²SCAN+rVV10 relaxation in our DFT code (32 atoms): 199 s on 16 vCPUs (AMD EPYC).", "r²SCAN+rVV10 single point in our DFT code (32 atoms): 122 s on 16 vCPUs (Intel Xeon).", "r²SCAN+rVV10 single points on the whole and its two parts in our DFT code (32 atoms): 59 s on 16 vCPUs (AMD EPYC)."]}